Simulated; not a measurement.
{"formula": "SrRh6Ge4", "space_group": "P-6m2", "property": "electric field gradients and quadrupole couplings", "method": {"name": "r²SCAN", "program": "dft", "known_error": "In our tests on 74 crystals, 83 quadrupole couplings of various elements lay typically 10% from the measured ones, and within 25% four times in five, though small ones can be far off."}, "notes": ["The gradients are for atoms at rest. Vzz is the tensor's principal value of largest size. A coupling is the size of eQVzz/h, for the isotope's tabulated quadrupole moment Q (Stone, IAEA, INDC(NDS)-0833, 2021). A site's number counts its element's sites in the structure's order."], "caution": "Some of these results are doubtful; see the notes after them.", "structure": {"cell": {"a": 7.186, "c": 3.867}, "sites": [["Sr", "1a", 0, 0, 0], ["Rh", "3j", 0.5335, 0.4665, 0], ["Rh", "3k", 0.2022, 0.7978, 0.5], ["Ge", "1c", "1/3", "2/3", 0], ["Ge", "3k", 0.8004, 0.1996, 0.5]], "relaxed_in": "r²SCAN", "starting_structure": "a calculated one from the Open Quantum Materials Database"}, "values": {"sites": {"Sr": {"Vzz_1e21_V_per_m2": -2.32, "asymmetry": 0.0, "isotope": "87Sr", "quadrupole_coupling_size_MHz": 17.1, "highest_NQR_line_MHz": 2.85}, "Rh1": {"Vzz_1e21_V_per_m2": 3.6, "asymmetry": 0.72}, "Rh2": {"Vzz_1e21_V_per_m2": -4.48, "asymmetry": 0.81}, "Ge1": {"Vzz_1e21_V_per_m2": 2.22, "asymmetry": 0.0, "Vzz_axis": "along c", "isotope": "73Ge", "quadrupole_coupling_size_MHz": 10.5, "highest_NQR_line_MHz": 1.75}, "Ge2": {"Vzz_1e21_V_per_m2": 8.05, "asymmetry": 0.31, "Vzz_axis": "at right angles to c", "isotope": "73Ge", "quadrupole_coupling_size_MHz": 38.2, "highest_NQR_line_MHz": 6.31}}}, "ground_state": {"method": "r²SCAN", "program": "dft", "energy_above_hull_meV_per_atom": 0, "magnetic_order": "none"}, "notes_on_the_results": {"notes": ["By Löwdin's projections, Ge1's p orbital along the axis of Vzz holds 0.88 electrons, and the two across it 0.95 each on average; Ge2's p orbital along the axis of Vzz holds 0.83 electrons, and the two across it 0.96 each on average. These counts move charge from anions to cations, so they compare only between sites with like neighbours, and to about 0.03 electron. In our tests an imbalance of under 0.2 electron followed the gradient poorly.", "At Sr, Rh1 and Rh2, a coarser mesh of k-points may change the gradient by up to a quarter, or by 0.04 × 10²¹ V/m² where it is small.", "Where the asymmetry is near 1, Vzz's sign and axis say little."]}, "run_times": {"this_property": ["r²SCAN single point with electric field gradients (11 atoms, 1,377 k-points): 16 s on 16 vCPUs (AMD EPYC).", "r²SCAN single point with electric field gradients (11 atoms, 637 k-points): 32 s on 4 vCPUs (AMD EPYC).", "r²SCAN single point (11 atoms, 637 k-points): 48 s on 4 vCPUs (AMD EPYC).", "Together these used 9.6 vCPU-minutes."]}}